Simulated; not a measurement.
{"formula": "MgGeWO6", "space_group": "P-31c", "property": "band gap under pressure", "method": {"name": "r²SCAN, from cells of slightly less and more volume with the shape and atoms relaxed, at 0 K", "program": "dft", "known_error": "In our tests of r²SCAN on nine mostly stiff crystals without moments, the gap's dE/d ln V was on average 1.0 eV from the measured one and its dE/dP 7 meV per GPa, though a soft crystal's error per GPa can be many times that."}, "notes": ["The slopes leave out spin–orbit coupling, which can change them.", "The remaining notes are on the crystal's structure and ground state.", "The gap in r²SCAN is typically 20 to 30% too narrow, by our tests."], "caution": "Some of these results are doubtful; see the notes after them.", "values": {"gap_slope_with_pressure_meV_per_GPa": -1.3, "gap_slope_with_log_volume_eV": 0.17, "least_direct_gap_slope_with_log_volume_eV": 1.05, "hydrostatic_bulk_modulus_GPa": 130}, "structure": {"cell": {"a": 4.969, "c": 9.044}, "sites": [["Mg", "2b", 0, 0, 0], ["Ge", "2c", "1/3", "2/3", 0.25], ["W", "2d", "2/3", "1/3", 0.25], ["O", "12i", 0.0044, 0.3596, 0.1355]], "relaxed_in": "r²SCAN", "starting_structure": "a calculated one from the Alexandria database"}, "ground_state": {"method": "r²SCAN", "program": "dft", "energy_above_hull_meV_per_atom": 127, "band_gap_eV": 2.89, "band_gap_with_spin_orbit_eV": 2.87, "magnetic_order": "none"}, "notes_on_the_results": {"notes": ["With 2% less and more volume (steps of 0.02 in ln V), and the shape and atoms relaxed, the pressure changes by +2.76 and −2.45 GPa, which is a bulk modulus of 130 GPa. Each 1% of volume changes a by 0.20% and c by 0.61%.", "The r²SCAN gap changes by −5 meV when squeezed and by +2 meV when stretched, so dE/d ln V is 0.17 eV and dE/dP is −1.3 meV per GPa. The two sides differ, so that slope is rough.", "The least direct gap changes by −22 meV when squeezed and by +20 meV when stretched, so its dE/d ln V is 1.05 eV and its dE/dP is −8.0 meV per GPa.", "A slope of under 1 eV in the volume is within the method's error, so even its sign is unsure."]}, "run_times": {"this_property": ["r²SCAN relaxation in a fixed cell, 5 runs (18 atoms, 256 k-points): from 8 s (2 steps) to 19 s (3 steps) on 16 vCPUs (Intel Xeon), summing to 56 s.", "r²SCAN single point with band energies, 3 runs (18 atoms, 75 k-points, bands at 26 k-points): 13 s each on 4 vCPUs (Intel Xeon), summing to 39 s.", "Together these used 18 vCPU-minutes."]}}